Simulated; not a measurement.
{"formula": "Ti4Ga5Al", "space_group": "P4/m", "property": "vacancy", "of": {"defect": "Al vacancy", "ends_as": "Ga on Al's site, 4.8 Å from a vacancy of Ga", "charge": 0}, "method": {"name": "r²SCAN supercell, relaxed in a fixed cell", "program": "dft", "known_error": "In 25 pure metals the vacancy's energy was 0.3 eV from the measured one on average and up to 1.1 eV off; no alloy or metallic compound was checked, and of magnetic compounds only two oxides, whose O vacancies were 0.3 and 0.9 eV too high."}, "notes": ["It is in a supercell of 60 atoms that repeats every 9.7 Å.", "In the compound the chemical potential of Al is at most its element's, and wherever it is lower, the vacancy costs less by as much."], "values": {"formation_energy_with_its_atom_put_in_its_element_eV": 1.27, "the_same_with_no_atom_moved_eV": 2.54, "element_as": "fcc Al (space group Fm-3m)", "change_of_net_moment_muB": null}, "structure": {"cell": {"a": 6.243, "c": 4}, "sites": [["Ti", "4j", 0.1952, 0.3725, 0], ["Ga", "1a", 0, 0, 0], ["Ga", "4k", 0.1068, 0.681, 0.5], ["Al", "1d", 0.5, 0.5, 0.5]], "relaxed_in": "r²SCAN", "starting_structure": "a calculated one, made by putting other elements into a structure from the Materials Project or the Crystallography Open Database and relaxing it with the learned potential PET-OMat"}, "ground_state": {"method": "r²SCAN", "program": "dft", "energy_above_hull_meV_per_atom": 0, "magnetic_order": "none"}, "notes_on_the_results": {"notes": ["Relaxing moves the nearest atoms: 4 Ga by 0.05 Å outwards on average; 8 Ti by 0.02 Å inwards. One Ga atom moves into the empty site and leaves its own, so the defect is an antisite, 4.8 Å from a vacancy of Ga. The distances that shorten by 0.4 Å or more, to under 3.6 Å, are 1 Ga–Ti from 5.73 to 2.85 Å, 1 Ga–Ti from 5.54 to 2.85 Å, 1 Ga–Ti from 4.10 to 2.85 Å, 1 Ga–Ti from 6.83 to 2.85 Å, 1 Ga–Ti from 7.52 to 2.85 Å, 1 Ga–Ti from 4.78 to 2.86 Å and 4 more, which may include new bonds.", "Some of its spins oppose each other, with up to 0.3 μB on one atom. A state with another net moment lies within 0.01 eV of this one, so its moment is unsure.", "A learned potential (PET-OMat) gave DFT its first guess, and found no other low minimum by pushing the atoms around this vacancy. The potential also relaxed nearby atoms of other elements into the empty site. Only its lowest result was a further starting structure for DFT, with one Ga moved in from 4.8 Å away, though the nearest Ga lies at 2.7 Å. That led to the lowest form. A form with the site still empty could persist behind a barrier, which wasn't calculated. Such a search can miss a still lower form. Also relaxed: the same site from its first guess, 1.21 eV higher (its largest move is Al's 0.06 Å)."]}, "run_times": {"this_property": ["The learned potential PET-OMat, relaxations of a supercell with a vacancy (59 atoms, 1 defect position): 26 s on 16 vCPUs (AMD EPYC).", "r²SCAN relaxation in a fixed cell (59 atoms, 3×3×3 k-mesh, 4 steps): 42 s on 16 vCPUs (AMD EPYC).", "r²SCAN single point, 5 runs: from 20 s (59 atoms, 3×3×3 k-mesh) to 1.7 min (59 atoms, 168 k-points) on 16 vCPUs (AMD EPYC), summing to 5.2 min.", "r²SCAN single point (10 atoms, 162 k-points): 13 s on 4 vCPUs (AMD EPYC).", "r²SCAN relaxation in a fixed cell, 3 runs (3×3×3 k-mesh, 4 steps): from 58 s (60 atoms) to 3.0 min (59 atoms, spin-polarised) on 16 vCPUs (Intel Xeon), summing to 6.9 min.", "r²SCAN single point, 5 runs (59 atoms, spin-polarised): from 94 s (3×3×3 k-mesh) to 11 min (168 k-points) on 16 vCPUs (Intel Xeon), summing to 25 min.", "Together these used 10 vCPU-hours.", "Its runs, timed or not, include those on the perfect crystal, but not any shared ones behind its element's energy.", "Besides those, the learned potential PET-OMat, relaxations with an atom of another element moved into the empty site: 5 min on 16 vCPUs (Intel Xeon), for 64 vacancies at once."]}}